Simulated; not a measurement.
{"formula": "Ca2ZrSi4O12", "space_group": "P2_1/m", "property": "orbital make-up of the electronic states", "method": {"name": "r²SCAN, with Löwdin's projections of the states", "program": "our DFT code", "known_error": "In our tests on 61 crystals, our DFT code and VASP agreed within 0.05 eV on a centre and 1 point on a share nine times in ten, but another choice of orbitals often changes a share by 10 to 60% of itself, and typically moves a centre by 0.1 eV, or by 0.3 for an early metal's d and 0.7 for a metal's p."}, "notes": ["Our DFT code projects the states on free atoms' orbitals, made orthogonal by Löwdin's method, and our own script averages over energy, so counts and shares are approximate.", "A shell's centre is the mean energy of the middle 80% of its filled states, over all its element's atoms, and its marks are the means around their 10% and 90% points. Its count includes its share of the bonds, so a formally empty shell has one too.", "What a shell has below the lowest energy that is counted, as in the 2s bands of N, O and F, is left out, so its count can be short.", "Energies are from the valence-band top, and states are counted down to −12 eV. A shell may have gaps between its marks, so its centre is a mean and needn't be a level. Weight in a distant band can pull a mark far out, and the centre too.", "The shares of the highest filled and the lowest empty state are means over any states that are degenerate with them. Those within 0.3 eV can differ, since a flatter band nearby can outweigh that state.", "The rest of the states lies in shells that aren't named, such as most elements' outer s, or in no orbital, as between the atoms. At the lowest empty state it is so large that the named shells are a poor description. Most metals' empty p shells aren't projected on, so their neighbours' counts and shares take in part of that weight.", "The empty d shell of Ca is projected on for the shares, and not for the counts.", "The d shell of Ca is wide enough to take in part of the neighbours' states, so its weight in the filled states can be too high.", "The remaining notes are on the crystal's structure and ground state.", "The gap in r²SCAN is typically 20 to 30% too narrow, by our tests."], "structure": {"cell": {"a": 5.329, "b": 13.697, "c": 7.416, "beta": 109.05}, "sites": [["Ca", "2a", 0, 0, 0], ["Ca", "2e", 0.1673, 0.25, 0.3132], ["Zr", "2c", 0, 0, 0.5], ["Si", "4f", 0.4315, 0.6401, 0.8846], ["Si", "4f", 0.4338, 0.6381, 0.3199], ["O", "2e", 0.6301, 0.25, 0.6309], ["O", "2e", 0.6943, 0.25, 0.1917], ["O", "4f", 0.209, 0.5667, 0.3437], ["O", "4f", 0.2147, 0.5636, 0.7586], ["O", "4f", 0.2655, 0.1193, 0.5448], ["O", "4f", 0.2744, 0.1327, 0.1201], ["O", "4f", 0.402, 0.6266, 0.0952]], "relaxed_in": "r²SCAN", "starting_structure": "a calculated one from the Materials Project"}, "values": {"filled_shells": {"Zr 4d": {"electrons_per_atom": 1.7, "centre_eV": -3.31, "lower_mark_eV": -5.2, "upper_mark_eV": -1.4}, "Si 3p": {"electrons_per_atom": 0.9, "centre_eV": -4.23, "lower_mark_eV": -7.0, "upper_mark_eV": -1.6}, "O 2p": {"electrons_per_atom": 5.2, "centre_eV": -2.43, "lower_mark_eV": -5.7, "upper_mark_eV": -0.6}}, "shares_within_0.3_eV_of_the_valence_band_top_percent": {"O 2p": 96, "Ca 3d": 1, "Si 3p": 1, "the rest": 1}, "shares_within_0.3_eV_of_the_conduction_band_bottom_percent": {"Zr 4d": 78, "O 2p": 10, "Si 3p": 3, "Ca 3d": 2, "the rest": 7}, "shares_of_the_highest_filled_state_percent": {"O 2p": 98, "Si 3p": 1, "the rest": 1}, "shares_of_the_lowest_empty_state_percent": {"Zr 4d": 23, "Ca 3d": 4, "O 2p": 4, "Si 3p": 1, "the rest": 68}}, "ground_state": {"method": "r²SCAN", "program": "our DFT code", "energy_above_hull_meV_per_atom": 12, "magnetic_order": "none"}, "run_times": {"this_property": ["Our DFT code, r²SCAN single point with density of states, 2 runs (38 atoms, 60 k-points, 352-point k-mesh for the density of states): 77 to 81 s each on 16 vCPUs (AMD EPYC).", "Of these, the runs added for the analysis of the shells (methods run: r²SCAN) used 22 vCPU-minutes.", "Of these, the runs added for the analysis of the band edges (methods run: r²SCAN) used 21 vCPU-minutes.", "A calculation may also rest on runs that weren't added for it."]}}